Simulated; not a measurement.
{"property": "core-level binding energies and their shifts (XPS)", "surface": "bare W(110)", "species": "Ti(NMe2)4 (tetrakis(dimethylamido)titanium), adsorbed whole. 3 of its N are each bonded to 1 W of the surface; 2 of its H are each bonded to 1 W of the surface.", "structure_from": "r²SCAN+rVV10 in our DFT code relaxed it, after a search with a learned potential. It's the lowest structure found in which the adsorbate stays whole, but the search also met a lower product of a reaction. In that functional it lies at -3.84 eV from the clean slab and the free adsorbate.", "series": ["Core levels after adsorption of compounds of Ti on bare W(110), changing the ligands", "Core levels after adsorption of the compounds M(NMe2)4 on bare W(110), changing the central atom M", "Core levels after adsorption of Ti(NMe2)4 on the close-packed faces of bare metals, changing the metal", "Core levels after adsorption of Ti(NMe2)4 on the metals, nitrides and oxides that meet in selective deposition, changing the surface"], "slab": "The slab was cut from the bulk crystal, with 4 atomic layers. The lowest 2 are held at the bulk's places. Here its cell has 64 W, Ti, 8 C, 4 N and 24 H in all, on 1.13 nm², which makes 0.88 of the added species per nm².", "definition": "A binding energy is the energy that takes one electron out of that atom's core shell, with the other electrons relaxed and the nuclei held, as in the main line of an X-ray photoelectron spectrum (XPS). It counts from the Fermi level. For a shift from a gas, the clean face's work function is added. A shift is this line less the other, so that a positive one is a higher binding energy. Its initial-state part is the change in the depth of the shell's Kohn–Sham level without a hole, and its final-state part is the rest, which is negative where the hole is better screened. Satellites, multiplets and vibrations are left out.", "method": "Plane-wave PAW DFT in VASP 6.6.1, in r²SCAN, RPBE and PBEsol, all on that one structure, with a cutoff of 450 eV, real-space projectors, Gaussian smearing of 0.15 eV, a Γ-centred 3×3 mesh, and the Coulomb kernel cut off across the vacuum. The PAW files are W_sv_GW, Ti_sv, C, N_GW and H. Each energy is the difference of two self-consistent total energies, with and without the hole (ΔSCF). The hole is spherical and has no spin, and the rest of the core is frozen. The runs have no spin. The electron goes to the Fermi level. Our own classical correction, for a charge and its mirror image with the calculated dipole, takes out the repulsion of the hole's periodic images. Charges are Bader's, from critic2, and count the hole's own. They're only a rough guide to a shift, since a hole makes its atom's basin swell, and the border between two atoms of one element moves easily. So a species' gain of Bader electrons overstates what the hole draws from the slab, most of all where its atom is bonded to the surface. A bond here is a distance within about 0.4 Å of the sum of two covalent radii.", "scale": "The calculation gives only differences, so each functional is made to match one measured line of each element, which no shift depends on: Ti 2p3/2 at 453.8 eV from the Fermi level in titanium (as given by the X-Ray Data Booklet); N 1s at 405.52 eV in NH3 gas (as given by Jana and Herbert, 2023); C 1s at 290.84 eV in CH4 gas (as given by Wang and Chong, 2025); W 4f7/2 at 31.4 eV from the Fermi level in tungsten (as given by the X-Ray Data Booklet).", "known_errors": "Our lab check was on faces of metals, clean and with atoms or small molecules. r²SCAN missed 19 measured shifts of the substrate's own top atoms by 0.07 eV on average, or 20% of their mean size (RPBE by 0.06 eV and PBEsol by 0.06 eV), and by 0.1 at most, and had the right sign in 15 of the 15 of 0.2 eV or more. It missed 34 binding energies by 0.20 eV on average, or 0.05% (RPBE by 0.26 eV and PBEsol by 0.27 eV), and by 0.7 at most. In a change of those from one species or surface to another it missed by 0.29 eV, or 23% of the changes' mean size. That met our own marks. It had no case like this one, with such a species on this sort of substrate, so these values' errors may be larger. A transition metal's own line in a compound is less sure: r²SCAN missed 6 measured shifts of Ti, Cr, Fe and Co between gases by 0.45 eV on average, or 18% (HSE06 by 0.30 eV). The scale of Ti is set in a metallic crystal, and carries over to other materials less well. On such scales r²SCAN's binding energies of gases were off from measurements by -0.1 to +0.1 eV for Sn, -1.2 to -0.3 eV for Ti, -1.1 to -0.3 eV for Cr, +0.3 to +0.4 eV for Fe and +0.2 to +0.9 eV for Co (at most 0.3%), and no other element was tested. A distance between such a line and another element's has that error too, and shifts between like compounds should be surer. On the molecules by which we chose the PAW files, r²SCAN's shifts differed on average from those of all-electron PySCF, whose whole core relaxes, by 0.09 eV for Ti (3%; 3 molecules; 0.10 eV in the final-state part alone), 0.04 eV for N (1%; 8 molecules; 0.02 eV in the final-state part alone), 0.05 eV for C (1%; 10 molecules; 0.03 eV in the final-state part alone) and 0.07 eV for W (1%; 4 molecules; 0.03 eV in the final-state part alone). In tests on Al, Cu or Ru, a line moved by 0.02 eV on average and 0.07 at most with the holes twice as far apart, at the same coverage (6 holes, in PBEsol); by 0.01 eV on average and 0.02 at most with a finer k-mesh (6 holes, in PBEsol); by 0.04 eV on average and 0.14 at most with a cutoff of 600 eV and exact projectors (6 holes, in r²SCAN). At the top of a tall species the holes' distance moved one by 0.11 eV. No thicker slab of a metal was tested. No shift of a surface species from a free molecule was checked against measurements, and such a one also has the error of the face's vacuum level. The lines are for this coverage, and include the field of the species in the other cells. In three PBEsol tests outside metals, a quarter of the coverage moved a line by 0.14 to 0.37 eV, or 14 to 27% of the species' change to the vacuum level. A line also depends on its structure: bonds 0.02 Å shorter moved one molecule's Hf 4f by 0.22 eV.", "substrate": {"about": "Its own lines are of a hole in a supercell of 64 atoms of the bulk crystal, at the slab's calculated lattice. The scales' crystals have lattices of their own, so even a pure metal's line can differ a little from the one that sets its scale.", "binding_energy_eV": {"W 4f7/2": {"r²SCAN": 31.39, "RPBE": 31.39, "PBEsol": 31.39}}, "clean_face's_work_function_eV": {"r²SCAN": 4.92, "RPBE": 4.68, "PBEsol": 4.92}, "work_function_with_the_species_in_r²SCAN_eV": 3.21}, "lines": [{"line": "Ti 2p3/2", "atom": "Ti1", "which_is": "Ti in Ti(NMe2)4, bonded to 4 N", "atoms_like_it_with_itself": 1, "bond_lengths_ang": {"N": [1.96, 2.07, 2.07, 2.12]}, "height_over_the_clean_face's_outermost_heavy_atom_ang": 2.6, "doubt": "So cases with and without spin compare poorly.", "binding_energy_eV": {"RPBE": 454.73, "PBEsol": 454.69}, "shifts": [{"from": "free Ti(NMe2)4's Ti bonded to 4 N", "eV": {"RPBE": -0.99, "PBEsol": -0.7}, "initial-state_part_in_r²SCAN_eV": 2.01, "final-state_part_in_r²SCAN_eV": -2.9}], "in_r²SCAN": {"bader_charge_without_and_with_the_hole_e": [1.84, 1.45], "species'_gain_of_bader_electrons_with_the_hole": 1.14, "correction_for_the_hole's_images_already_included_eV": 0.0}}, {"line": "N 1s", "atom": "N2", "which_is": "N in Ti(NMe2)4, bonded to 2 C and Ti, and to W of the surface", "atoms_like_it_with_itself": 3, "bond_lengths_ang": {"C": [1.47, 1.47], "Ti": [2.07], "surface W": [2.24]}, "height_over_the_clean_face's_outermost_heavy_atom_ang": 2.4, "binding_energy_eV": {"r²SCAN": 398.64, "RPBE": 398.66, "PBEsol": 398.81}, "shifts": [{"from": "free Ti(NMe2)4's N bonded to 2 C and Ti", "eV": {"r²SCAN": 0.72, "RPBE": 0.58, "PBEsol": 0.73}, "initial-state_part_in_r²SCAN_eV": 2.73, "final-state_part_in_r²SCAN_eV": -2.01}], "in_r²SCAN": {"bader_charge_without_and_with_the_hole_e": [-1.27, -1.22], "species'_gain_of_bader_electrons_with_the_hole": 0.63, "range_of_the_like_atoms'_initial-state_shifts_from_this_one_eV": [0.0, 0.19], "correction_for_the_hole's_images_already_included_eV": -0.01}}, {"line": "C 1s", "atom": "C3", "which_is": "C in Ti(NMe2)4, bonded to 3 H and N", "atoms_like_it_with_itself": 8, "bond_lengths_ang": {"H": [1.09, 1.1, 1.1], "N": [1.45]}, "height_over_the_clean_face's_outermost_heavy_atom_ang": 5.2, "doubt": "With a hole in every cell the work function is under 2 eV, so the species probably draws too many electrons. In one such test, putting the holes twice as far apart cut those by 30%, and the line by 0.11 eV. The hole draws much of an electron from the slab, although it lies over 4 Å above the surface. That state may be weak in a spectrum, whose main line would then lie higher.", "binding_energy_eV": {"r²SCAN": 286.17, "RPBE": 286.1, "PBEsol": 286.1}, "shifts": [{"from": "free Ti(NMe2)4's C bonded to 3 H and N (the mean of 8 such atoms, at 290.83 eV in r²SCAN, which lie from 290.77 to 290.88)", "eV": {"r²SCAN": 0.26, "RPBE": 0.04, "PBEsol": 0.22}, "initial-state_part_in_r²SCAN_eV": 1.81, "final-state_part_in_r²SCAN_eV": -1.55}], "in_r²SCAN": {"bader_charge_without_and_with_the_hole_e": [0.46, -0.77], "species'_gain_of_bader_electrons_with_the_hole": 0.74, "range_of_the_like_atoms'_initial-state_shifts_from_this_one_eV": [-0.15, 0.37], "correction_for_the_hole's_images_already_included_eV": -0.12}}, {"line": "N 1s", "atom": "N4", "which_is": "N in Ti(NMe2)4, bonded to 2 C and Ti", "atoms_like_it_with_itself": 1, "bond_lengths_ang": {"C": [1.44, 1.45], "Ti": [1.96]}, "height_over_the_clean_face's_outermost_heavy_atom_ang": 4.5, "doubt": "With a hole in every cell the work function is under 2 eV, so the species probably draws too many electrons. In one such test, putting the holes twice as far apart cut those by 30%, and the line by 0.11 eV. The hole draws much of an electron from the slab, although it lies over 4 Å above the surface. That state may be weak in a spectrum, whose main line would then lie higher.", "binding_energy_eV": {"r²SCAN": 397.92, "RPBE": 397.91, "PBEsol": 398.1}, "shifts": [{"from": "free Ti(NMe2)4's N bonded to 2 C and Ti", "eV": {"r²SCAN": 0.01, "RPBE": -0.17, "PBEsol": 0.02}, "initial-state_part_in_r²SCAN_eV": 1.71, "final-state_part_in_r²SCAN_eV": -1.7}], "in_r²SCAN": {"bader_charge_without_and_with_the_hole_e": [-1.23, -1.18], "species'_gain_of_bader_electrons_with_the_hole": 0.77, "correction_for_the_hole's_images_already_included_eV": -0.11}}, {"line": "W 4f7/2", "atom": "W5", "which_is": "surface W bonded to 10 W, and to N of the species", "atoms_like_it_with_itself": 3, "bond_lengths_ang": {"W": "2.73 to 3.22", "species N": [2.24]}, "height_over_the_clean_face's_outermost_heavy_atom_ang": 0.2, "binding_energy_eV": {"r²SCAN": 31.29, "RPBE": 31.29, "PBEsol": 31.3}, "shifts": [{"from": "the substrate's own line", "eV": {"r²SCAN": -0.1, "RPBE": -0.1, "PBEsol": -0.09}, "initial-state_part_in_r²SCAN_eV": -0.02, "final-state_part_in_r²SCAN_eV": -0.08}], "in_r²SCAN": {"bader_charge_without_and_with_the_hole_e": [0.22, -0.39], "range_of_the_like_atoms'_initial-state_shifts_from_this_one_eV": [-0.14, 0.0], "correction_for_the_hole's_images_already_included_eV": 0.0}}, {"line": "W 4f7/2", "atom": "W6", "which_is": "surface W bonded to H and 10 W", "atoms_like_it_with_itself": 2, "bond_lengths_ang": {"H": [2.21], "W": "2.67 to 3.21"}, "height_over_the_clean_face's_outermost_heavy_atom_ang": 0.0, "binding_energy_eV": {"r²SCAN": 31.11, "RPBE": 31.12, "PBEsol": 31.14}, "shifts": [{"from": "the substrate's own line", "eV": {"r²SCAN": -0.28, "RPBE": -0.27, "PBEsol": -0.25}, "initial-state_part_in_r²SCAN_eV": -0.17, "final-state_part_in_r²SCAN_eV": -0.11}], "in_r²SCAN": {"bader_charge_without_and_with_the_hole_e": [0.0, -0.58], "correction_for_the_hole's_images_already_included_eV": 0.0}}], "agreement_of_the_functionals": {"shifts_whose_sign_they_agree_on": 3, "shifts_whose_sign_they_disagree_on": 0, "other_shifts_within_0.1_eV_of_zero_in_one_or_more": 3, "their_mean_span": "0.15 eV, or 40% of the shifts' mean size"}, "clean_face's_top_atoms'_binding_energies_in_r²SCAN_eV": ["W bonded to 10 W, 0.0 Å deep: 31.16", "W bonded to 14 W, 2.2 Å deep: 31.40"], "structure": {"about": "In Å, with z along the outward normal. The atoms with lines are numbered, and the rest of the species and the slab's nearest atoms follow.", "cell_ang": [[10.951, 0.0, 0.0], [-3.65, 10.325, 0.0], [0.0, 0.0, 23.0]], "atoms": ["Ti1 0.00 0.00 0.00", "N2 -1.84 -0.93 -0.21", "C3 -0.83 0.58 2.66", "N4 0.21 -0.15 1.95", "W5 -1.52 -0.89 -2.43", "W6 3.99 -0.86 -2.61", "C -1.87 -2.27 0.42", "C -3.02 -0.24 0.32", "H -1.74 -2.19 1.50", "H -2.84 -2.75 0.21", "H -1.10 -2.93 0.01", "H -3.94 -0.68 -0.11", "H -3.02 0.82 0.06", "H -3.09 -0.36 1.41", "C 1.08 -0.75 2.92", "H 0.52 -1.42 3.60", "H 1.87 -1.33 2.46", "H 1.55 0.01 3.56", "H -1.53 1.07 1.98", "H -0.40 1.37 3.30", "H -1.42 -0.08 3.31", "C 1.68 -2.61 0.09", "N 1.71 -1.21 -0.31", "C 3.02 -0.70 0.10", "H 0.72 -3.08 -0.09", "H 1.94 -2.75 1.15", "H 2.49 -3.19 -0.44", "H 3.13 0.36 -0.09", "H 3.24 -0.90 1.15", "H 3.84 -1.26 -0.44", "C 1.50 2.53 0.42", "N 0.26 2.04 -0.21", "C -0.79 2.92 0.31", "H 2.38 2.02 0.03", "H 1.63 3.60 0.21", "H 1.46 2.38 1.51", "H -1.79 2.57 0.05", "H -0.72 3.03 1.40", "H -0.69 3.94 -0.11", "W 2.14 -3.48 -2.61", "W 1.21 -0.86 -2.46", "W 0.34 1.73 -2.43", "W 3.05 -6.01 -2.62", "W 6.69 -0.87 -2.62", "W 4.88 0.43 -4.77", "W 3.03 -2.14 -4.75", "W 4.88 -3.45 -2.60", "W -0.62 -3.48 -2.64", "W 3.08 1.75 -2.64", "W -2.42 1.71 -2.63", "W -2.43 -2.15 -4.77", "W -0.58 0.41 -4.75", "W 5.79 -6.01 -2.62", "W -3.35 -3.45 -2.62", "W 5.78 -2.15 -4.76", "W 2.12 0.44 -4.75", "W 5.80 1.73 -2.61", "W 0.29 -2.14 -4.75", "W -3.32 0.42 -4.75", "W 0.30 -6.05 -2.61"]}, "run_times": ["the ground state of a slab in VASP, in PBEsol and then RPBE and then r²SCAN (101 atoms): 4,383 s on 16 vCPUs (AMD EPYC).", "a core hole of a slab in VASP, in PBEsol and then RPBE and then r²SCAN, 6 runs (101 atoms): 5,688 to 14,409 s each on 16 vCPUs (AMD EPYC)."]}